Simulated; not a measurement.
{"formula": "C16H12FeN8", "space_group": "C2/c", "property": "band gap", "method": {"name": "HSE06, without phonons or spin–orbit coupling, but for the values that name the coupling", "program": "dft", "known_error": "In our tests on eight compounds of Cr, Fe, Co or Ni without moments, HSE06's gap was always wider than the measured one, by 0.5 to 2.3 eV, about as much as it lay above plain r²SCAN's."}, "notes": ["If this gap lies between the filled and the empty d levels of Fe, HSE06 may overstate it, since in pyrite it sets such levels over 1 eV farther apart than GW does (Zhang and Jiang, 2021, Front. Chem. 9, 747972).", "HSE06's band edges were sought on its k-mesh, at points where the ground state's bands lie at or near their edges, and where its own levels pointed to a narrower gap. So a place that symmetry doesn't fix is usually taken from those bands, and is only rough.", "Coordinates of k are in the reciprocal axes of the conventional cell."], "caution": "The crystal's structure or ground state is in some doubt; see the notes after the results.", "structure": {"cell": {"a": 15.967, "b": 9.352, "c": 12.361, "beta": 123.12}, "sites": [["Fe", "4c", 0.25, 0.25, 0], ["C", "8f", 0.0442, 0.172, 0.9427], ["C", "8f", 0.0549, 0.1531, 0.2697], ["C", "8f", 0.1101, 0.2885, 0.3345], ["C", "8f", 0.1062, 0.3516, 0.4338], ["C", "8f", 0.1166, 0.1682, 0.7169], ["C", "8f", 0.1523, 0.4817, 0.4841], ["C", "8f", 0.1657, 0.3597, 0.2952], ["C", "8f", 0.2098, 0.4899, 0.3497], ["N", "8f", 0.047, 0.135, 0.5991], ["N", "8f", 0.1274, 0.2044, 0.9871], ["N", "8f", 0.1829, 0.1928, 0.8221], ["N", "8f", 0.2017, 0.4468, 0.9412], ["H", "8f", 0.0584, 0.1345, 0.1849], ["H", "8f", 0.0667, 0.3005, 0.4719], ["H", "8f", 0.0929, 0.0623, 0.3346], ["H", "8f", 0.1486, 0.4662, 0.0595], ["H", "8f", 0.1738, 0.3147, 0.2205], ["H", "8f", 0.2517, 0.4516, 0.8188]], "relaxed_in": "r²SCAN+rVV10", "starting_structure": "a measured one from the Crystallography Open Database"}, "values": {"band_gap_eV": 3.38, "gap_type": "direct", "valence_top_at": "near k = (0, 0.4, 0)", "conduction_bottom_at": "near k = (0, 0.4, 0)", "least_direct_gap_eV": 3.38, "band_gap_with_spin_orbit_eV": 3.38}, "ground_state": {"method": "r²SCAN+rVV10", "program": "dft", "energy_above_hull_meV_per_atom": 237, "band_gap_eV": 2.09, "magnetic_order": "none"}, "notes_on_the_results": {"notes": ["Spin–orbit coupling doesn't change the gap in r²SCAN on this structure, and so is taken not to change HSE06's.", "The remaining notes are on the crystal's structure and ground state.", "Its volume ends 11% smaller than in the measured structure from which it began. The calculation leaves out thermal and zero-point expansion.", "An atom of Fe has a shortest bond of 1.92 Å, against 2.15 in the starting structure. So it may have ended in a lower spin state than the real crystal's, and then the structure, moments and gap aren't the real one's."]}, "run_times": {"this_property": ["HSE06 single point with band energies (74 atoms, 16 k-points, bands at 6 k-points): 38 s on 32 vCPUs (AMD EPYC).", "r²SCAN single point, 2 runs (74 atoms): 9 s (16 k-points) and 14 s (48 k-points) on 16 vCPUs (AMD EPYC).", "r²SCAN single point with band energies, 2 runs (74 atoms, 16 k-points): 15 s (bands at 18 k-points) and 30 s (bands at 60 k-points) on 16 vCPUs (AMD EPYC).", "r²SCAN+SOC single point with band energies (74 atoms, 16 k-points, with a search for the band edges over many further k-points): 44 s on 16 vCPUs (AMD EPYC).", "Together these used 50 vCPU-minutes.", "Of these, the runs added for a study of the band edges with spin–orbit coupling (methods run: r²SCAN, r²SCAN+SOC) used 30 vCPU-minutes.", "A calculation may also rest on runs that weren't added for it."]}}